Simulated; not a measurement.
{"formula": "Sc2SiO4(CO3)", "space_group": "P-1", "property": "Seebeck coefficient against doping and temperature", "of": {"carriers": "electrons"}, "method": {"name": "Boltzmann equation at a constant relaxation time, on r²SCAN's bands with spin–orbit coupling", "program": "The DFT code and BoltzTraP2 26.3.1", "known_error": "In our only tests with gaps over 1 eV in r²SCAN, on three oxides and TiCoSb, whose gaps reach 2.2 eV, it fell short of all 14 measured coefficients, typically by a third."}, "notes": ["BoltzTraP2 interpolated the bands from 106 k-points that symmetry leaves distinct, and misses further points near the edges by about 3 meV.", "Each mass is that of one parabolic band with as many electrons and the same conductivity or Seebeck coefficient.", "The values without an axis are for grains of all orientations side by side. In so low a symmetry the axes are the conductivity's principal ones, which are found anew at each doping and temperature.", "While one sign of carrier conducts, the coefficient depends on how the relaxation time changes with energy, and not on its length. The second set of values has scattering in proportion to the density of states, which in doped crystals missed measurements by more, nearly always falling short, and sometimes had the wrong sign.", "Doping only moves the Fermi level in the static crystal's bands, which is crude at 10²¹ per cm³. Phonon drag and polarons are left out, and whether the crystal can be so doped or so heated isn't calculated.", "The remaining notes are on the crystal's structure and ground state.", "The gap in r²SCAN is typically 20 to 30% too narrow, by our tests."], "caution": "Some of these results are doubtful; see the notes after them.", "structure": {"cell": {"a": 6.194, "b": 6.33, "c": 6.38, "alpha": 94.26, "beta": 94.84, "gamma": 116.1}, "sites": [["Sc", "2i", 0.25, 0.3091, 0.0831], ["Sc", "2i", 0.2506, 0.8229, 0.3289], ["Si", "2i", 0.2321, 0.751, 0.8388], ["C", "2i", 0.3012, 0.2645, 0.5798], ["O", "2i", 0.0406, 0.4599, 0.2325], ["O", "2i", 0.1461, 0.2491, 0.7033], ["O", "2i", 0.1722, 0.913, 0.019], ["O", "2i", 0.2314, 0.1663, 0.3838], ["O", "2i", 0.358, 0.9003, 0.652], ["O", "2i", 0.4042, 0.6497, 0.9541], ["O", "2i", 0.4726, 0.6296, 0.3529]], "relaxed_in": "r²SCAN", "starting_structure": "a guess, made by putting other elements into another crystal's structure, and relaxing or resizing it with learned potentials"}, "values": {"net_doping_per_cm3": [1e+18, 1e+19, 1e+20, 1e+21], "seebeck_coefficient_microvolt_per_K": {"300 K": [-721, -523, -325, -132], "600 K": [-768, -570, -371, -170], "900 K": [-796, -597, -399, -199]}, "seebeck_coefficient_with_scattering_by_density_of_states_microvolt_per_K": {"300 K": [-685, -486, -289, -101], "600 K": [-744, -545, -347, -149], "900 K": [-777, -579, -380, -181]}, "seebeck_coefficient_by_axis_microvolt_per_K": {"best conducting": {"300 K": [-725, -527, -329, -137], "600 K": [-773, -575, -376, -175], "900 K": [-799, -600, -402, -201]}, "second": {"300 K": [-712, -514, -316, -122], "600 K": [-759, -560, -362, -160], "900 K": [-789, -591, -392, -193]}, "third": {"300 K": [-734, -535, -336, -132], "600 K": [-769, -571, -372, -169], "900 K": [-797, -599, -400, -200]}}, "conductivity_over_relaxation_time_1e18_per_ohm_m_s": {"300 K": [0.0061, 0.061, 0.6, 5.6], "600 K": [0.0044, 0.044, 0.44, 4.0], "900 K": [0.0033, 0.033, 0.32, 2.9]}, "conductivity_over_relaxation_time_by_axis_1e18_per_ohm_m_s": {"best conducting": {"300 K": [0.01, 0.1, 1.0, 9.5], "600 K": [0.0076, 0.076, 0.76, 6.9], "900 K": [0.0057, 0.057, 0.57, 5.2]}, "second": {"300 K": [0.0064, 0.064, 0.63, 5.6], "600 K": [0.0043, 0.043, 0.43, 3.8], "900 K": [0.0031, 0.03, 0.3, 2.7]}, "third": {"300 K": [0.0018, 0.018, 0.18, 1.7], "600 K": [0.0014, 0.014, 0.13, 1.2], "900 K": [0.001, 0.01, 0.099, 0.9]}}, "fermi_level_above_the_conduction_band_bottom_eV": {"300 K": [-0.16, -0.1, -0.04, 0.04], "600 K": [-0.37, -0.25, -0.13, 0.0], "900 K": [-0.6, -0.42, -0.24, -0.05]}, "conductivity_mass_in_electron_masses": {"300 K": [4.7, 4.7, 4.7, 5.0], "600 K": [6.3, 6.3, 6.4, 7.1], "900 K": [8.7, 8.7, 8.7, 9.6]}, "seebeck_mass_in_electron_masses": {"300 K": [5.8, 5.8, 5.8, 5.1], "600 K": [4.2, 4.2, 4.1, 3.7], "900 K": [3.5, 3.5, 3.4, 3.2]}, "highest_power_factor_over_relaxation_time_1e10_W_per_m_K2_s": {"300 K": 11, "600 K": 12, "900 K": 12}, "doping_at_that_power_factor_per_cm3": {"300 K": 6e+20, "600 K": 7e+20, "900 K": 1e+21}, "seebeck_coefficient_at_that_power_factor_microvolt_per_K": {"300 K": -173, "600 K": -197, "900 K": -199}, "gap_of_these_bands_eV": 4.33}, "ground_state": {"method": "r²SCAN", "program": "dft", "energy_above_hull_meV_per_atom": 4, "magnetic_order": "none"}, "notes_on_the_results": {"notes": ["The bands have a gap of 4.33 eV, against a gap of 4.33 eV without spin–orbit coupling.", "Within 0.3 eV of their bottom, the conduction bands have minima at the zone-boundary point k = (0.5, 0, 0) (one valley), at the zone-boundary point k = (0.5, −0.5, 0) (one valley, 0.25 eV higher) and at the zone-boundary point k = (0, 0.5, 0) (one valley, 0.28 eV higher). Here k is in the reciprocal axes of the conventional cell. Valleys with a barrier of under 15 meV between them count as one.", "The highest power factor is sought among the dopings of 10¹⁷ to 10²¹ per cm³ that give the coefficient the carriers' own sign, and leave the Fermi level within 0.5 eV of the gap. At 900 K it is still rising at one of those limits."]}, "run_times": {"this_property": ["r²SCAN+SOC single point with band energies, 2 runs (22 atoms, 48 k-points): 18 s (bands at 40 k-points) and 46 s (bands at 106 k-points) on 16 vCPUs.", "BoltzTraP2, band interpolation and Boltzmann transport (22 atoms, 19 bands, 106 irreducible k-points): 8 s on 4 vCPUs (AMD EPYC).", "BoltzTraP2, band interpolation and search for valleys (22 atoms, 19 bands, 106 irreducible k-points): 2 s on 4 vCPUs (AMD EPYC).", "Together these used 18 vCPU-minutes."]}}